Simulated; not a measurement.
{"formula": "Bi3Se4", "space_group": "R-3m", "property": "phonon spectrum", "method": {"name": "harmonic phonons by finite displacements in r²SCAN+rVV10", "program": "Our DFT code for the forces and phonopy 4.13 for the interpolation, with our own scripts for the force constants and sums", "known_error": "In our tests of r²SCAN, 11 of 136 crystals with a measured structure had an imaginary mode, and in 7 crystals whose lowest mode was at 20i to 73i cm⁻¹, VASP's lay within 9 cm⁻¹ of it."}, "notes": ["The electrons are smeared by 0.15 eV, which weakens any anomaly that comes from the Fermi surface.", "The zone's boundary is listed only where a wave doubles the cell.", "The k-points can move a metal's low modes far: in our tests a denser mesh raised one by half in one metal, and made a large imaginary one real in another.", "A negative frequency is an imaginary one.", "Wavevectors q are in the reciprocal axes of the conventional cell.", "The vibrations are calculated without spin–orbit coupling, which can shift them with such heavy atoms."], "caution": "Some of these results are doubtful; see the notes after them.", "values": {"has_imaginary_modes": null, "highest_frequency_cm-1": 159, "optical_frequencies_at_gamma_cm-1": [32, 32, 47, 47, 49, 72, 92, 92, 95, 95, 115, 122, 122, 135, 135, 154, 156, 159], "frequencies_at_zone_boundary_cm-1": {"q = (0, 0, 3/2)": [16, 16, 21, 29, 29, 39, 48, 48, 75, 83, 83, 97, 97, 122, 130, 130, 132, 132, 152, 156, 159], "q = (1/2, 0, 1/2)": [34, 42, 46, 47, 53, 55, 69, 75, 80, 87, 89, 94, 103, 109, 115, 124, 126, 132, 138, 148, 149], "q = (0, 1/2, 1)": [35, 44, 45, 45, 53, 55, 69, 74, 75, 85, 87, 94, 108, 116, 117, 122, 126, 126, 139, 147, 150]}, "dispersion_cm-1": {"(ζ, 0, 0)": {"ζ = 0": [0, 0, 0, 32, 32, 47, 47, 49, 72, 92, 92, 95, 95, 115, 122, 122, 135, 135, 154, 156, 159], "ζ = 3/8*": [33, 37, 43, 45, 48, 54, 63, 73, 83, 84, 89, 96, 98, 106, 112, 126, 130, 138, 139, 149, 151], "ζ = 3/4": [20, 25, 33, 38, 46, 50, 53, 67, 74, 77, 87, 96, 100, 115, 117, 129, 130, 140, 145, 150, 153], "ζ = 7/8*": [-6, 8, 18, 33, 42, 47, 48, 58, 64, 86, 88, 99, 101, 121, 122, 126, 132, 133, 150, 155, 156], "ζ = 9/8*": [13, 18, 24, 30, 40, 43, 48, 56, 66, 89, 90, 92, 103, 118, 125, 127, 130, 135, 150, 155, 156], "ζ = 3/2": [35, 44, 45, 45, 53, 55, 69, 74, 75, 85, 87, 94, 108, 116, 117, 122, 126, 126, 139, 147, 150]}, "(ζ, ζ, 0)": {"ζ = 0": [0, 0, 0, 32, 32, 47, 47, 49, 72, 92, 92, 95, 95, 115, 122, 122, 135, 135, 154, 156, 159], "ζ = 1/24*": [-2, 11, 17, 33, 36, 42, 47, 55, 67, 90, 95, 95, 98, 118, 120, 123, 134, 134, 153, 156, 158], "ζ = 1/6*": [23, 29, 37, 43, 43, 57, 61, 62, 74, 84, 87, 95, 109, 111, 116, 120, 134, 140, 144, 149, 150], "ζ = 1/4": [37, 43, 45, 53, 55, 64, 66, 70, 86, 86, 92, 96, 99, 105, 110, 126, 135, 136, 141, 143, 144], "ζ = 1/3*": [42, 44, 47, 57, 57, 66, 69, 79, 80, 93, 93, 95, 97, 97, 126, 126, 127, 138, 139, 140, 141], "ζ = 1/2": [35, 44, 45, 45, 53, 55, 69, 74, 75, 85, 87, 94, 108, 116, 117, 122, 126, 126, 139, 147, 150]}, "(0, 0, ζ)": {"ζ = 0": [0, 0, 0, 32, 32, 47, 47, 49, 72, 92, 92, 95, 95, 115, 122, 122, 135, 135, 154, 156, 159], "ζ = 3/8*": [5, 5, 7, 32, 32, 48, 48, 48, 72, 90, 90, 96, 96, 116, 123, 123, 135, 135, 154, 156, 159], "ζ = 3/4*": [10, 10, 13, 31, 31, 45, 48, 48, 74, 87, 87, 97, 97, 118, 126, 126, 134, 134, 153, 156, 159], "ζ = 9/8*": [14, 14, 19, 30, 30, 41, 48, 48, 75, 84, 84, 97, 97, 121, 128, 128, 133, 133, 152, 156, 159], "ζ = 3/2": [16, 16, 21, 29, 29, 39, 48, 48, 75, 83, 83, 97, 97, 122, 130, 130, 132, 132, 152, 156, 159]}}, "density_of_states": {"bin_width_cm-1": 10, "percent_of_modes": [0, 1, 2, 7, 11, 8, 7, 5, 8, 8, 7, 6, 7, 9, 9, 4], "percent_imaginary": 0.1}, "mean_frequency_cm-1": null, "zero_point_energy_meV_per_atom": null, "vibrational_entropy_J_per_K_mol_atoms": null, "isochoric_heat_capacity_J_per_K_mol_atoms": null}, "structure": {"cell": {"a": 4.325, "c": 37.706}, "sites": [["Bi", "3a", 0, 0, 0], ["Bi", "6c", 0, 0, 0.4281], ["Se", "6c", 0, 0, 0.1313], ["Se", "6c", 0, 0, 0.2905]], "relaxed_in": "r²SCAN+rVV10", "starting_structure": "a calculated one from the Materials Project"}, "ground_state": {"method": "r²SCAN+rVV10", "program": "our DFT code", "energy_above_hull_meV_per_atom": 76, "magnetic_order": "none"}, "notes_on_the_results": {"notes": ["The force constants are from frozen waves at 8 distinct wavevectors, on a superlattice that is at least 17 Å across. The softest waves were calculated again with more k-points. One more wave was calculated, where the interpolation was imaginary.", "It isn't settled whether any mode is imaginary. The lowest calculated mode is 3i cm⁻¹ at q = (1/8, 0, 7/8). That mode's stiffness is within the calculation's noise of zero. It has 61% of its kinetic energy on Bi and 39% on Se, and moves the atoms mostly perpendicular to c. Se moves furthest.", "The sums over the modes don't count as values, since they need every mode to be real, which is in doubt. With every imaginary mode taken as a real one of the same size, the sums over the zone give a mean frequency of 90 cm⁻¹, a zero-point energy of 16.7 meV per atom, and at 298 K an entropy of 49.1 and a heat capacity of 24.5 J/(K·mol of atoms).", "The dispersion's lines are in the reciprocal axes of the conventional cell, and run from Γ up to the wave that doubles the primitive cell. A point with * is interpolated, which is least sure for the lowest branches, and can make a real mode imaginary. A mode with * that lies below the lowest calculated one may be the interpolation's own error. Here the interpolation may well make the lowest modes too soft."]}, "run_times": {"this_property": ["Our DFT code, r²SCAN+rVV10 single point, 68 runs: from 10 s (7 atoms, 800 k-points) to 6.7 min (56 atoms, 60 k-points) on 16 vCPUs, summing to 3.3 h.", "phonopy, phonon spectrum and thermal properties from given force constants (7 atoms): 2 s on 4 vCPUs (AMD EPYC).", "phonopy, phonon density of states from given force constants (7 atoms): 2 s on 4 vCPUs (AMD EPYC).", "phonopy, phonon dispersion from given force constants (7 atoms): 2 s on 4 vCPUs (AMD EPYC).", "Together these used 53 vCPU-hours."]}}